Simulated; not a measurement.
{"formula": "SrTaF7", "space_group": "P2_1/m", "property": "point defect", "of": {"defect": "Mo on Ta's site"}, "method": {"name": "r²SCAN supercell at one k-point, searched from several starting structures in PBEsol, corrected for its size, and set against HSE06's band edges", "program": "VASP 6.6.1, with our DFT code for the band edges and the permittivity, and pydefect 0.10.1 for the correction", "known_error": "Twenty donors' levels were 0.15 eV from measured ones on average, but the seven deeper than 0.1 eV were 0.4 off and the worst 1.4; formation energies were 0.5 eV off for Schottky and Frenkel pairs, nearly all in halides, and a like calculation of neutral oxygen vacancies was 0.8 eV off."}, "notes": ["Charges from +1 to −1 were calculated, in a supercell of 72 atoms whose images lie 9.9 Å apart. There, at one mean-value k-point, away from Γ, VASP relaxed ten defect structures with PBEsol, and then, with r²SCAN, the best at each charge that the defect held. A relaxation stops, often at its first step in the second functional, once it is predicted to gain under 4 meV more in the first or 8 meV in the second, and that gain is counted. One that runs out of steps may have up to 50 meV left. The size correction (after Kumagai and Oba) uses a static permittivity of 7.7 to 8.6 by axis.", "The band edges are HSE06's, by our DFT code, 7.8 eV apart. Aligned by the mean electrostatic potential, HSE06's valence-band top lies 1.09 eV below r²SCAN's, and its conduction-band bottom 0.49 eV above r²SCAN's, whose gap is 6.26 eV with the supercell's settings. These values leave out spin–orbit coupling, which narrows the ground state's gap by 0.04 eV. Unless it is said below, a deep level stays put while those edges move, so its depth changes by that edge's shift.", "Each charge's spin was chosen in PBEsol, at a k-point that splits degenerate levels, so a higher one may be the true one. Only the nearest neighbours are listed, so longer bonds may be left out.", "The remaining notes are on the crystal's structure and ground state.", "The gap of a halide in r²SCAN is typically 25 to 35% too narrow, by our tests."], "caution": "Some of these results are doubtful; see the notes after them.", "structure": {"cell": {"a": 4.875, "b": 7.218, "c": 6.718, "beta": 94.29}, "sites": [["Sr", "2e", 0.031, 0.25, 0.3169], ["Ta", "2e", 0.4644, 0.25, 0.7817], ["F", "2e", 0.1671, 0.25, 0.9542], ["F", "2e", 0.5837, 0.25, 0.5053], ["F", "2e", 0.649, 0.25, 0.0514], ["F", "4f", 0.1923, 0.0758, 0.6412], ["F", "4f", 0.3239, 0.5264, 0.2155]], "relaxed_in": "r²SCAN", "starting_structure": "a calculated one from the Materials Project"}, "values": {"stable_charges": null, "transition_levels": null, "formation_energy_with_fermi_level_at_valence_band_top_eV": null, "formation_energy_with_fermi_level_in_mid_gap_eV": null}, "ground_state": {"method": "r²SCAN", "program": "our DFT code", "energy_above_hull_meV_per_atom": 0, "magnetic_order": "none"}, "notes_on_the_results": {"notes": ["The defect's levels aren't settled, since at a charge of 0 a run didn't finish or didn't settle.", "The study goes on without counting those runs of the defect, so none of the numbers below is settled. As the Fermi level rises through the gap, the defect's charge goes from +1 to 0, then −1. (+1/0) lies 3.82 eV above the valence-band top and 4.03 eV below the conduction-band bottom. (0/−1) lies 5.25 eV above the valence-band top and 2.60 eV below the conduction-band bottom. A missing state could only deepen the donor level.", "At a charge of +1, it has 7 F at 1.85 to 1.94 Å, where Ta had 7 F at 1.91 to 2.01 Å. At a charge of 0, with one unpaired electron and 90% of the atoms' spin on one Mo, it has 7 F at 1.91 to 1.99 Å, where Ta had 7 F at 1.91 to 2.01 Å. At a charge of −1, with two unpaired electrons and 91% of the atoms' spin on one Mo, it has 7 F at 1.99 to 2.06 Å, where Ta had 7 F at 1.91 to 2.01 Å.", "Formation energy, not settled: −0.05 eV with the Fermi level in mid-gap (−3.87 eV at the valence-band top and −2.65 eV at the conduction-band bottom), under the conditions of growth that favour the defect most, with chemical potentials, counted from the elements at 0 K, of −1.20 eV for Mo and −6.42 eV for Ta, in equilibrium with solid SrMoF₇ (structure by analogy). Where the energy is below zero, the defect would form until it had moved the Fermi level.", "At a charge of +1 the defect can capture an electron from the conduction-band bottom, which frees 4.03 eV. Its luminescence isn't settled, since its levels aren't, so these numbers are only for information. The atoms then move, by 2.8 amu^½ Å in mass-weighted distance, and give 1.32 eV to phonons, so the emission peaks at 2.71 eV. Of that relaxation, 0.63 eV is the correction for the cell's size, mostly for the ions' polarisation beyond it. The motion and its forces are only those within the cell. By the forces that set off that motion, the phonons' mean energy is 71 meV, and so the Huang–Rhys factor is 19. That makes the band 0.72 eV wide at half its height in the cold, and 0.77 eV at 300 K. The two states' parabolas cross 1.4 eV up, which is the classical barrier to capture without light. Any error in HSE06's gap passes into these energies.", "At a charge of 0 at least one starting structure didn't settle, or rearranged the whole cell, and is left out. Where Mo has a partly filled d or f shell, its levels are less sure, since r²SCAN misplaces such a shell."]}, "run_times": {"this_property": ["Our DFT code, r²SCAN single point (18 atoms, 40 k-points): 8 s on 4 vCPUs (AMD EPYC).", "Our DFT code, HSE06 single point with band energies (18 atoms, 24 k-points, bands at 2 k-points): 48 s on 16 vCPUs (AMD EPYC).", "Our DFT code, r²SCAN single point with band energies (18 atoms, 72 k-points, bands at 4 k-points): 11 s on 4 vCPUs (AMD EPYC).", "Our DFT code, r²SCAN DFPT Γ-point phonons, permittivity and Born charges with their ground state (18 atoms, 40 k-points, further k-points of its own for the field's response): 30 s on 16 vCPUs (AMD EPYC).", "pydefect, finite-size charge corrections, 10 runs: 2 to 3 s each on 4 vCPUs, summing to 22 s.", "Its runs, timed or not, include those on the perfect crystal, and any on an element, but not those behind its hull of competing phases."]}}